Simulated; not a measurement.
{"formula": "Y2Al3Si4", "space_group": "Cmce", "property": "Bader charges", "method": {"name": "r²SCAN, with Bader's analysis of the density", "program": "our DFT code", "known_error": "In our tests on over 100 crystals, our DFT code's and VASP's mean charges of an element differed by 0.01 e in the median, and by about 0.3 e at most, in perchlorates, where our DFT code's match a calculation with all the electrons."}, "notes": ["Sites are numbered by element in the order of the structure's list, and are given only where an element's atoms differ by 0.05 e or more.", "A Bader charge is not an oxidation state: in a salt it's usually smaller, and in an alloy it also counts how the atoms share the space.", "Our own script averages the atoms' charges, and gives any maximum of the density on a bond between two like atoms of a non-metal or metalloid to those atoms.", "Electrons between the atoms, as in an electride, count as an atom's unless the density has a maximum there."], "values": {"mean_charges_e": {"Y": 1.63, "Al": 1.61, "Si": -2.02}, "charges_of_unlike_sites_e": {"Al1": 1.74, "Al2": 1.55, "Si1": -1.86, "Si2": -2.18}, "mean_basin_volumes_Å3": {"Y": 15.4, "Al": 8.3, "Si": 27.0}}, "structure": {"cell": {"a": 5.8, "b": 14.637, "c": 7.712}, "sites": [["Y", "8f", 0, 0.1136, 0.4175], ["Al", "4a", 0, 0, 0], ["Al", "8e", 0.25, 0.2836, 0.25], ["Si", "8e", 0.25, 0.4531, 0.25], ["Si", "8f", 0, 0.1863, 0.0508]], "relaxed_in": "r²SCAN", "starting_structure": "a calculated one from the Alexandria database"}, "ground_state": {"method": "r²SCAN", "program": "our DFT code", "energy_above_hull_meV_per_atom": 74, "magnetic_order": "none"}, "run_times": {"this_property": ["Our DFT code, r²SCAN single point with Bader charges (18 atoms, 300 k-points): 19 s on 16 vCPUs (AMD EPYC)."]}}